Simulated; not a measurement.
{"formula": "CaAg2SiS4", "space_group": "I222", "property": "band gap under pressure", "method": {"name": "r²SCAN, from cells of slightly less and more volume with the shape and atoms relaxed, at 0 K", "program": "dft", "known_error": "In our tests of r²SCAN on nine mostly stiff crystals without moments, the gap's dE/d ln V was on average 1.0 eV from the measured one and its dE/dP 7 meV per GPa, though a soft crystal's error per GPa can be many times that."}, "notes": ["The remaining notes are on the crystal's structure and ground state.", "r²SCAN puts Cu's and Ag's filled d levels too high, so such a compound's gap is typically 0.6 to 1.1 eV too narrow, and can close."], "values": {"gap_slope_with_pressure_meV_per_GPa": -36.8, "gap_slope_with_log_volume_eV": 1.66, "least_direct_gap_slope_with_log_volume_eV": 2.32, "hydrostatic_bulk_modulus_GPa": 45.1}, "structure": {"cell": {"a": 6.815, "b": 7.096, "c": 7.027}, "sites": [["Ag", "4g", 0, 0.2876, 0], ["Ca", "2b", 0.5, 0, 0], ["Si", "2c", 0, 0, 0.5], ["S", "8k", 0.1801, 0.1734, 0.3242]], "relaxed_in": "r²SCAN", "starting_structure": "a calculated one, made by putting other elements into a structure from the Materials Project or the Crystallography Open Database and relaxing it with the learned potential PET-OMat"}, "ground_state": {"method": "r²SCAN", "program": "dft", "energy_above_hull_meV_per_atom": 32, "band_gap_eV": 0.92, "magnetic_order": "none"}, "notes_on_the_results": {"notes": ["With 2% less and more volume (steps of 0.02 in ln V), and the shape and atoms relaxed, the pressure changes by +0.99 and −0.82 GPa, which is a bulk modulus of 45.1 GPa. Each 1% of volume changes a by −0.02%, b by 0.33% and c by 0.68%.", "The r²SCAN gap changes by −31 meV when squeezed and by +36 meV when stretched, so dE/d ln V is 1.66 eV and dE/dP is −36.8 meV per GPa.", "The least direct gap changes by −44 meV when squeezed and by +48 meV when stretched, so its dE/d ln V is 2.32 eV and its dE/dP is −51.5 meV per GPa."]}, "run_times": {"this_property": ["r²SCAN relaxation in a fixed cell, 8 runs (8 atoms, 6×6×6 k-mesh): from 8 s (3 steps) to 15 s (4 steps) on 16 vCPUs (AMD EPYC), summing to 79 s.", "r²SCAN single point with band energies, 3 runs (8 atoms, 5×5×5 k-mesh, bands at 43 k-points): 13 to 14 s each on 4 vCPUs (AMD EPYC), summing to 40 s.", "Together these used 24 vCPU-minutes."]}}